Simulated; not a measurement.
{"step": "Al(CH3)2Cl* → Al(CH3)Cl* + CH3*", "face": "Mo(110)", "about": "Part of a network of reactions for the thermal atomic layer deposition of Mo on itself. The slab was cut from the crystal at rev-vdW-DF2's lattice (a = 3.149 Å), and is 6.7 Å thick, with its lowest 50% of atoms held. In rev-vdW-DF2's tests of this slab with Cl, CO and an adatom, a finer k-mesh than the energies' moved an energy of adsorption by up to 0.03 eV (1.5%), a wider cell (where the site was the same) by 0.02 eV (0.8%), and more held layers by 0.02 eV (0.9%), where the percentages are of those energies' mean size. ", "method": "Plane-wave PAW DFT in our DFT code. rev-vdW-DF2 made the structures and vibrations, from starts that learned potentials proposed, and r²SCAN+rVV10, optB88-vdW and RPBE are single points on those structures. optB88-vdW is close kin to rev-vdW-DF2, so their agreement shows little, and RPBE has no dispersion, so it binds large fragments too weakly. A star marks what is adsorbed. Each fragment is alone in its cell on a clean face, where a film that grows is crowded and rough. Energies are electronic, with no zero-point energy unless they say so. The slab is Mo64, with its lowest 32 atoms held, in a cell of 1.12 nm² by 25 Å, with a dipole correction. Its k-mesh is 2×2 shifted for structures and 3×3 for energies, which are extrapolated from a Gaussian smearing of 0.2 eV. Each energy had a search for lower electronic states. rev-vdW-DF2's also tested for a magnet, and the other methods have spin only where it found one. Reactants and products are each at their lowest found, and apart, from runs that aren't among those timed here. For a metal complex that any cycle doses, a whole silane, H2, O2, O3 and N2O, that is only among the forms in which it lands from the gas.", "search": "The learned potential PET-MAD began 36 scans and 80 guesses with the bonds half made, and refined the lowest.", "known_errors": ["Against 9 binding energies of H, O and small molecules on Ru, Rh and Ir, derived from measurements, the mean absolute error was 0.33 eV (29% of the mean size) in rev-vdW-DF2, 0.49 (43%) in r²SCAN+rVV10, 0.33 (29%) in optB88-vdW and 0.29 (25%) in RPBE. In rev-vdW-DF2, all of them were too strong. RPBE's error is mostly that of NH₃ and two alkanes, which it binds too weakly or not at all. In rev-vdW-DF2, 7 differences between them of over 0.2 eV (0.61 on average) were 25% off, and 100% had the right sign. So rev-vdW-DF2 missed our pass mark (0.2 eV and 25%, with differences under 50% off and 85% right in sign). Trends between faces are barely tested. No measured case had a halogen, a precursor or a large ligand, or was on Mo or a compound.", "In all 26 whole reactions that were checked against tabulated enthalpies (of metal halides, carbonyls and RuO₄), all four methods put the way from the gaseous precursor to the film too far uphill, by a mean 1.6 to 1.9 eV a molecule (47% to 57% of the mean size). Their spread doesn't show this error, and how it's shared among the steps is unknown.", "A random 162 steps were searched again on PET-MAD alone, about three times as hard and from another seed. In rev-vdW-DF2 its top was over 0.1 eV lower (about 14% of a typical barrier) in 24, and that much higher in 11. Only 10 of the lower ones were converged saddles that lead to the products, and those were at most 0.5 eV lower.", "As a test of the program alone, VASP made r²SCAN+rVV10 single points on the same structures for 1099 steps of smaller fragments without spin. Its barriers differed from our DFT code's by a mean 0.004 eV (0.6% of their mean size), and by at most 0.03."], "outcome": "Its barrier is unknown, which doesn't show that the step is slow. The search with the potential found no path from these reactants to these products.", "reaction_energy_eV": {"rev-vdW-DF2": -0.19, "r²SCAN+rVV10": -0.2, "optB88-vdW": -0.12, "RPBE": -0.26, "range": "0.14 eV, 73% of their mean size (0.08 eV without RPBE)", "signs": "agree"}, "doubts": ["Some of these results are doubtful; see the notes after them."], "notes_on_the_results": {"doubts": ["Al(CH3)Cl* has a pose 0.72 eV lower in rev-vdW-DF2 that counts as broken, though its Al–Cl distance is only 3.02 Å, so its energy depends on where a bond is taken to end."]}, "run_times": ["a search for a fragment's poses with the learned potential PET-MAD (74 atoms): 514 s on 16 vCPUs (AMD EPYC).", "a search for a step's saddles with the learned potential PET-MAD (74 atoms): 1,909 s on 16 vCPUs (Intel Xeon)."]}